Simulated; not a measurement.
{"material": "amorphous SiO₂/largely crystalline HfO₂ with an oxide layer of 75% Nb and 25% Th", "family": "dipole layers between amorphous silica and largely crystalline hafnia", "design": {"dopant": "Nb", "codopant": "Th", "share": 25}, "added_cations_1e14_per_cm2": {"Nb": 5.44, "Th": 1.81}, "method": "Learned potentials made this structure. NEP89 quenched the two films, and PET-MAD relaxed them, and then, with every mass set to 25 u, melted the middle of the stack at 5000 K, held it at 3200 K for 4.5 ps, cooled it to 1400 K in 9 ps and then to 100 K, and relaxed it. r²SCAN at 500 eV (PAW, Γ point, dipole correction) then relaxed it for up to 12 steps, towards 0.12 eV/Å. Atoms tagged 0 stayed where the potentials put them, and those tagged 2 moved as one body. The undoped stacks' and crystalline oxides' values were calculated beforehand in the DFT code, with the same PAW files. A threshold shift is the vacuum step of a blank, which is the same stack with a layer of HfO₂, less this stack's.", "check_against_measurements": "This method missed its check: for six elements, differences between mean shifts were 0.32 V off, where 0.25 was allowed and predicting no change gives 0.44. That supports a large change's direction, and not its size. The other quantities are unchecked. No measured shift was compared for Nb. No measured shift was compared for Th.", "limits": "There is no silicon channel, gate metal or fixed charge, and the layer was put at the interface by hand. The potentials have no explicit long-range electrostatics. PET-MAD's energies favour large dipoles more than r²SCAN's do, so it probably exaggerates differences between layers. The slab's free faces can set its gap. The melt's height is fixed by an assumed volume for each oxide, which the added thickness mostly repeats.", "note": "This is one small glass. Its step scatters from glass to glass by 0.6 to 1.2 V, depending on the layer, so only the mean of many is a prediction. A state's shares are as the DFT code divides it among the atoms, and another division would give other shares.", "zero_of_the_shifts": "The blank only adds HfO₂ to HfO₂, which should shift nothing, yet its vacuum step lies 0.26 ± 0.05 V from that of the stack with no layer, for an unknown cause. So the zero of these shifts is unsure by about that much, and those from the blank were mostly more negative than the measured ones. This layer's mean shift is negative from the blank and positive from the stack with no layer, so the calculation doesn't show which way it moves a threshold.", "threshold_shift_of_all_cells_V": {"mean": -0.131, "standard_error": 0.058, "cells": 126, "mean_from_the_stack_with_no_layer": 0.15}, "r2SCAN": {"vacuum_step_hafnia_less_silica_eV": -1.167, "slab_gap_eV": 3.032, "highest_filled_state_shares": {"Si": 0.0, "O": 0.95, "Hf": 0.04, "Nb": 0.0, "Th": 0.0}, "lowest_empty_state_shares": {"Si": 0.01, "O": 0.32, "Hf": 0.04, "Nb": 0.63, "Th": 0.0}, "threshold_shift_V": -0.206, "largest_force_left_eV_per_angstrom": 0.085, "dopants": {"Nb": {"effective_coordination_number": 4.83, "oxygen_bond_angstrom": 1.932, "share_of_its_oxygens_on_Si": 0.27, "share_of_its_oxygens_on_Hf": 0.5}, "Th": {"effective_coordination_number": 5.79, "oxygen_bond_angstrom": 2.365, "share_of_its_oxygens_on_Si": 0.21, "share_of_its_oxygens_on_Hf": 0.57}}, "Si_O_Si_bridges": 43, "oxygens_on_one_Si": 10, "O_O_bonds": 0}, "structure_from_the_learned_potentials": {"cell_angstrom": [10.5, 10.5, 30.0], "elements": "Si Si Si O Si O Si O O O O Si Si Si Si O O Si O Si Si O O Si O Si O O Si O O Si O Si O Si Si O Si Si Si O O O O O O O O Si O O O O Si O O O O O O O O O O O O O O O O O O Hf Hf O O O O O O O O O Hf O O O O O O O O Hf O O O Hf O Hf O O Hf O Hf Hf Hf O O O Hf O O Hf Hf O O Hf O O Hf Hf O O O Hf Hf O O Hf Hf O Hf O O O O Hf Hf O O Hf O O O Nb O Nb Th O O O O O O Nb Th Nb O O Nb O Nb O O O O O O O O", "tags": "101111000111011101011101101001101000010001110000010101001001000001010111211112112111222122212111221211221122222222112222112121111211212112121221111111111111111111111111111", "positions_angstrom": [[1.268, 9.71, 13.304], [4.583, 10.281, 6.296], [4.523, 6.264, 10.676], [0.791, 1.534, 10.285], [1.485, 0.072, 10.261], [8.098, 3.944, 10.317], [7.96, 3.932, 8.682], [3.571, 0.845, 5.538], [2.392, 4.998, 7.8], [2.688, 3.391, 10.325], [5.754, 6.922, 9.836], [9.314, 8.5, 12.35], [2.43, 1.911, 6.055], [5.658, 1.654, 12.719], [4.295, 3.268, 10.477], [4.95, 0.319, 13.233], [4.439, 0.126, 7.899], [1.316, 2.897, 11.013], [9.932, 1.533, 7.554], [9.209, 3.72, 11.461], [8.354, 0.853, 11.491], [4.265, 6.824, 12.179], [4.771, 2.489, 9.077], [5.209, 10.076, 14.655], [4.95, 4.705, 10.677], [3.667, 1.329, 8.701], [3.161, 6.444, 9.864], [2.744, 3.464, 5.627], [8.448, 7.494, 6.853], [1.481, 10.014, 11.744], [4.134, 10.373, 18.823], [3.612, 7.319, 6.583], [0.101, 8.567, 13.318], [7.721, 10.218, 6.115], [0.664, 5.128, 5.934], [2.115, 6.365, 8.632], [6.062, 6.389, 8.322], [9.175, 2.147, 12.091], [2.249, 4.91, 6.175], [8.604, 1.15, 8.408], [9.87, 1.815, 5.951], [3.02, 0.461, 9.901], [0.733, 9.444, 9.336], [9.558, 8.045, 10.817], [9.361, 3.34, 5.613], [0.924, 1.578, 5.486], [7.606, 2.42, 8.223], [9.434, 7.773, 8.131], [8.337, 8.736, 5.813], [10.369, 8.036, 9.412], [4.711, 6.505, 7.461], [6.814, 1.235, 11.663], [7.852, 10.403, 7.727], [8.681, 10.005, 12.305], [9.651, 4.77, 6.357], [9.295, 4.494, 7.929], [0.737, 6.669, 9.39], [6.132, 10.405, 5.769], [3.072, 6.178, 5.527], [9.146, 4.479, 12.868], [4.128, 8.732, 5.997], [7.008, 7.414, 7.547], [8.808, 6.131, 6.023], [6.715, 4.896, 8.311], [2.352, 7.602, 7.593], [6.667, 0.087, 15.192], [8.712, 0.802, 5.371], [2.629, 8.918, 13.685], [2.51, 1.845, 7.682], [8.768, 0.724, 9.947], [2.114, 6.254, 14.256], [0.122, 3.958, 10.714], [8.606, 1.598, 24.555], [4.461, 6.665, 17.08], [8.274, 0.217, 20.36], [9.561, 0.321, 18.738], [8.529, 4.012, 18.448], [8.576, 3.349, 22.601], [9.776, 8.42, 20.786], [7.16, 2.007, 20.305], [0.921, 8.584, 24.629], [4.529, 8.637, 20.943], [3.769, 7.554, 18.759], [0.628, 6.958, 17.164], [4.73, 5.087, 23.085], [8.61, 8.591, 24.565], [8.573, 10.338, 22.609], [5.828, 5.102, 17.045], [5.85, 3.34, 22.789], [3.36, 1.591, 24.567], [8.579, 6.849, 22.6], [4.5, 1.31, 20.967], [0.606, 6.843, 22.8], [5.476, 1.644, 19.206], [6.265, 2.488, 14.015], [7.468, 5.19, 20.723], [3.362, 8.582, 24.555], [7.32, 6.84, 24.182], [9.138, 6.846, 18.833], [9.986, 5.095, 23.086], [9.633, 1.686, 20.982], [6.712, 10.491, 18.938], [7.314, 3.344, 24.181], [3.327, 6.82, 22.607], [3.18, 6.947, 20.548], [3.077, 10.231, 20.599], [9.986, 8.59, 23.098], [3.32, 10.344, 22.61], [3.321, 3.331, 22.602], [3.36, 5.078, 24.561], [9.987, 1.592, 23.093], [0.919, 1.593, 24.624], [0.917, 5.093, 24.619], [7.318, 10.342, 24.189], [5.69, 8.776, 19.152], [3.856, 2.899, 18.749], [0.598, 3.342, 22.803], [2.071, 10.338, 24.199], [6.171, 8.588, 24.613], [0.599, 10.34, 22.815], [8.586, 3.598, 20.413], [8.096, 7.088, 20.554], [6.165, 5.091, 24.611], [1.716, 1.17, 20.22], [8.607, 5.099, 24.552], [7.772, 5.651, 17.742], [3.236, 9.559, 17.088], [6.553, 6.948, 18.854], [3.799, 5.063, 20.846], [2.07, 6.834, 24.192], [2.897, 3.075, 17.0], [1.018, 2.938, 18.508], [4.729, 1.592, 23.091], [5.216, 8.606, 17.132], [6.167, 1.597, 24.614], [7.541, 3.841, 15.649], [7.958, 6.499, 15.902], [4.738, 8.586, 23.089], [0.489, 7.782, 19.182], [5.845, 10.341, 22.805], [6.348, 2.034, 17.324], [2.07, 3.338, 24.19], [5.852, 6.837, 22.79], [1.534, 6.134, 19.747], [7.187, 8.846, 20.659], [7.277, 1.805, 15.776], [9.088, 1.591, 15.762], [0.796, 1.011, 18.563], [1.957, 3.796, 20.448], [10.135, 5.349, 15.019], [10.251, 4.673, 20.966], [1.334, 3.705, 15.822], [4.606, 2.496, 11.856], [4.267, 3.258, 15.556], [2.079, 1.093, 17.074], [8.378, 5.854, 14.202], [0.121, 2.599, 14.313], [1.312, 5.809, 15.919], [1.902, 8.572, 20.66], [1.426, 9.516, 18.309], [5.726, 4.388, 15.164], [4.634, 6.019, 15.06], [3.672, 7.378, 13.904], [2.853, 5.214, 17.131], [5.175, 8.493, 14.338], [2.995, 7.778, 16.102], [0.882, 0.491, 14.176], [6.656, 5.247, 13.68], [8.4, 7.38, 13.092], [4.044, 0.085, 15.648], [1.458, 2.797, 12.61]]}, "structure_after_r2SCAN": {"cell_angstrom": [10.5, 10.5, 30.0], "elements": "Si Si Si O Si O Si O O O O Si Si Si Si O O Si O Si Si O O Si O Si O O Si O O Si O Si O Si Si O Si Si Si O O O O O O O O Si O O O O Si O O O O O O O O O O O O O O O O O O Hf Hf O O O O O O O O O Hf O O O O O O O O Hf O O O Hf O Hf O O Hf O Hf Hf Hf O O O Hf O O Hf Hf O O Hf O O Hf Hf O O O Hf Hf O O Hf Hf O Hf O O O O Hf Hf O O Hf O O O Nb O Nb Th O O O O O O Nb Th Nb O O Nb O Nb O O O O O O O O", "tags": "101111000111011101011101101001101000010001110000010101001001000001010111211112112111222122212111221211221122222222112222112121111211212112121221111111111111111111111111111", "positions_angstrom": [[1.428, 9.492, 13.282], [4.583, 10.281, 6.296], [4.505, 6.199, 10.68], [0.845, 1.264, 10.675], [1.62, -0.12, 10.379], [8.1, 3.947, 10.309], [7.96, 3.932, 8.682], [3.571, 0.845, 5.538], [2.392, 4.998, 7.8], [2.698, 3.209, 10.374], [5.738, 6.868, 9.85], [9.348, 8.424, 12.35], [2.43, 1.911, 6.055], [5.692, 1.416, 12.687], [4.311, 3.175, 10.523], [4.946, 0.1, 13.232], [4.439, 0.126, 7.899], [1.341, 2.757, 11.115], [9.932, 1.533, 7.554], [9.248, 3.657, 11.398], [8.379, 0.777, 11.468], [4.225, 6.731, 12.188], [4.771, 2.489, 9.077], [5.319, 9.796, 14.603], [4.906, 4.636, 10.733], [3.667, 1.329, 8.701], [3.153, 6.412, 9.865], [2.744, 3.464, 5.627], [8.448, 7.494, 6.853], [1.917, 9.614, 11.746], [4.268, 9.716, 18.87], [3.612, 7.319, 6.583], [0.19, 8.432, 13.23], [7.721, 10.218, 6.115], [0.664, 5.128, 5.934], [2.115, 6.365, 8.632], [6.062, 6.389, 8.322], [9.069, 2.133, 12.115], [2.249, 4.91, 6.175], [8.604, 1.15, 8.408], [9.87, 1.815, 5.951], [3.056, 0.423, 9.879], [0.759, 9.361, 9.423], [9.507, 7.949, 10.81], [9.361, 3.34, 5.613], [0.924, 1.578, 5.486], [7.606, 2.42, 8.223], [9.434, 7.773, 8.131], [8.337, 8.736, 5.813], [10.358, 7.979, 9.43], [4.711, 6.505, 7.461], [6.801, 0.976, 11.591], [7.852, 10.403, 7.727], [8.814, 9.968, 12.293], [9.651, 4.77, 6.357], [9.295, 4.494, 7.929], [0.72, 6.61, 9.378], [6.132, 10.405, 5.769], [3.072, 6.178, 5.527], [9.327, 4.54, 12.717], [4.128, 8.732, 5.997], [7.008, 7.414, 7.547], [8.808, 6.131, 6.023], [6.715, 4.896, 8.311], [2.352, 7.602, 7.593], [6.83, -0.253, 15.009], [8.712, 0.802, 5.371], [2.64, 8.668, 13.969], [2.51, 1.845, 7.682], [8.832, 0.732, 9.933], [2.145, 5.92, 14.248], [0.132, 3.699, 10.576], [8.727, 0.896, 24.601], [4.56, 6.146, 17.015], [8.409, -0.448, 20.399], [9.71, -0.388, 18.777], [8.595, 3.402, 18.473], [8.697, 2.647, 22.647], [9.964, 7.703, 20.839], [7.29, 1.353, 20.339], [1.043, 7.882, 24.674], [4.671, 7.97, 20.99], [4.235, 6.593, 18.905], [0.78, 6.409, 17.159], [4.852, 4.384, 23.131], [8.731, 7.888, 24.61], [8.694, 9.635, 22.655], [6.024, 4.713, 16.923], [5.972, 2.637, 22.834], [3.482, 0.888, 24.613], [8.7, 6.146, 22.645], [4.62, 0.654, 21.002], [0.727, 6.14, 22.845], [5.608, 0.978, 19.239], [6.403, 2.208, 13.95], [7.59, 4.516, 20.833], [3.483, 7.879, 24.601], [7.441, 6.137, 24.227], [9.405, 6.1, 18.877], [10.107, 4.392, 23.132], [9.764, 1.007, 21.017], [6.835, 9.828, 19.009], [7.436, 2.642, 24.227], [3.448, 6.118, 22.653], [3.34, 6.234, 20.596], [3.223, 9.574, 20.638], [10.107, 7.887, 23.144], [3.442, 9.641, 22.656], [3.443, 2.628, 22.647], [3.481, 4.375, 24.607], [10.108, 0.89, 23.139], [1.04, 0.89, 24.669], [1.038, 4.39, 24.665], [7.439, 9.639, 24.235], [5.875, 8.062, 19.228], [4.001, 2.247, 18.686], [0.72, 2.64, 22.848], [2.192, 9.635, 24.244], [6.292, 7.885, 24.659], [0.721, 9.637, 22.861], [8.676, 2.947, 20.437], [8.3, 6.384, 20.566], [6.286, 4.388, 24.656], [1.857, 0.507, 20.236], [8.728, 4.396, 24.598], [8.014, 5.076, 17.672], [3.405, 9.13, 17.058], [6.913, 6.343, 18.861], [3.894, 4.336, 20.916], [2.191, 6.132, 24.238], [3.057, 2.501, 16.954], [1.127, 2.283, 18.545], [4.851, 0.889, 23.137], [5.298, 8.047, 17.207], [6.289, 0.895, 24.66], [7.668, 3.387, 15.69], [8.244, 6.135, 15.919], [4.859, 7.883, 23.134], [0.668, 7.13, 19.21], [5.966, 9.638, 22.85], [6.52, 1.425, 17.388], [2.191, 2.636, 24.236], [5.973, 6.134, 22.836], [1.704, 5.472, 19.735], [7.375, 8.15, 20.705], [7.408, 1.392, 15.807], [9.205, 1.151, 15.801], [0.922, 0.356, 18.578], [2.059, 3.086, 20.498], [10.247, 4.825, 15.023], [10.378, 3.991, 20.996], [1.458, 3.193, 15.846], [4.677, 2.358, 11.868], [4.476, 2.821, 15.575], [2.204, 0.519, 17.065], [8.562, 5.725, 14.142], [0.073, 2.383, 14.32], [1.446, 5.287, 15.908], [2.09, 7.889, 20.62], [1.627, 8.925, 18.312], [5.879, 3.991, 15.091], [4.711, 5.575, 14.918], [3.685, 7.078, 13.972], [2.999, 4.662, 17.063], [5.21, 8.203, 14.352], [3.11, 7.314, 16.149], [0.999, 0.364, 13.979], [6.911, 5.005, 13.724], [8.432, 7.35, 13.156], [4.308, -0.212, 15.762], [1.442, 2.899, 12.702]]}, "run_times": ["melt and quench of 2 cells with the learned potential PET-MAD, 64 runs (171 atoms): 2,318 to 5,538 s each on 4 vCPUs (AMD EPYC, Intel Xeon).", "r²SCAN relaxation, 128 runs (171 atoms): 137 to 704 s each on 16 vCPUs (AMD EPYC, Intel Xeon).", "HSE06 single point, 4 runs (171 atoms): 494 to 1,164 s each on 16 vCPUs (AMD EPYC, Intel Xeon)."]}